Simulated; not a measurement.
{"formula": "YAg2InO4", "space_group": "P-3m1", "property": "phonon spectrum", "method": {"name": "harmonic phonons by finite displacements in r²SCAN", "program": "The DFT code for the forces and phonopy 4.13 for the interpolation, with our own scripts for the force constants and sums", "known_error": "In our tests of r²SCAN on insulators without moments, the highest optical frequency at Γ, without any longitudinal shift, was typically 1.3% from the measured one (91 crystals) and the entropy at 298 K 1.2% (62), with nine in ten within about 6 and 4%, but one soft polar mode was 30% too low."}, "notes": ["The force constants are from frozen waves at 8 distinct wavevectors, on a superlattice that is at least 13 Å across.", "The LO–TO splitting is from Born charges and ε∞ found by perturbation theory with r²SCAN.", "The optical frequencies at Γ are without the shift of the longitudinal modes.", "The sums over the modes are given whether or not the crystal survives to each temperature, and leave out anharmonicity and thermal expansion.", "An instability between the calculated wavevectors could be missed, as could a weak one to a uniform strain.", "The Debye temperature is that of a Debye spectrum with the same mean frequency, and can lie far from the usual one, which rests on the sound waves.", "The dispersion's lines are in the reciprocal axes of the conventional cell, and run from Γ up to the wave that doubles the primitive cell. A point with * is interpolated, which is least sure for the lowest branches, and can make a real mode imaginary. At ζ = 0 the longitudinal modes have their shift for that direction.", "The remaining notes are on the crystal's structure and ground state.", "r²SCAN puts Cu's and Ag's filled d levels too high, so such a compound's gap is typically 0.8 to 1.5 eV too narrow, and can close."], "values": {"has_imaginary_modes": false, "highest_frequency_cm-1": 654, "optical_frequencies_at_gamma_cm-1": [27, 27, 65, 65, 86, 86, 163, 167, 237, 324, 324, 337, 337, 339, 339, 391, 391, 514, 603, 606, 651], "highest_longitudinal_frequency_at_gamma_cm-1": 652, "frequencies_at_zone_boundary_cm-1": {"A": [16, 16, 17, 17, 76, 76, 77, 77, 86, 90, 213, 231, 327, 327, 329, 329, 344, 344, 391, 391, 592, 605, 649, 654], "M": [41, 54, 60, 61, 77, 112, 130, 149, 151, 152, 246, 295, 312, 359, 375, 377, 392, 398, 424, 473, 516, 527, 560, 561], "L": [44, 48, 59, 63, 85, 109, 130, 149, 151, 151, 247, 295, 311, 361, 375, 378, 387, 399, 425, 475, 512, 538, 544, 569]}, "dispersion_cm-1": {"(ζ, 0, 0)": {"ζ = 0": [0, 0, 0, 27, 27, 65, 65, 86, 86, 163, 167, 237, 324, 324, 337, 337, 339, 391, 391, 478, 514, 603, 606, 651], "ζ = 1/8*": [19, 36, 53, 59, 62, 65, 89, 93, 120, 158, 172, 227, 314, 339, 342, 355, 376, 385, 389, 478, 516, 570, 594, 639], "ζ = 1/4": [45, 54, 55, 58, 63, 97, 117, 132, 143, 180, 202, 219, 304, 347, 362, 375, 377, 386, 424, 477, 516, 532, 575, 612], "ζ = 3/8*": [45, 56, 59, 62, 69, 119, 121, 142, 144, 171, 227, 285, 297, 353, 371, 381, 384, 393, 429, 475, 512, 534, 555, 583], "ζ = 1/2": [41, 54, 60, 61, 77, 112, 130, 149, 151, 152, 246, 295, 312, 359, 375, 377, 392, 398, 424, 473, 516, 527, 560, 561]}, "(ζ, ζ, 0)": {"ζ = 0": [0, 0, 0, 27, 27, 65, 65, 86, 86, 163, 167, 237, 324, 324, 337, 337, 339, 391, 391, 478, 514, 603, 606, 651], "ζ = 1/6*": [48, 55, 58, 58, 63, 115, 135, 136, 146, 189, 193, 232, 323, 346, 357, 371, 383, 386, 436, 477, 510, 531, 567, 602], "ζ = 1/4": [41, 55, 58, 60, 73, 111, 139, 149, 173, 207, 220, 280, 338, 356, 361, 379, 383, 391, 450, 480, 506, 536, 539, 568], "ζ = 1/3*": [37, 56, 56, 58, 74, 110, 139, 139, 207, 207, 262, 262, 349, 364, 364, 368, 390, 390, 456, 496, 510, 510, 549, 549], "ζ = 1/2": [41, 54, 60, 61, 77, 112, 130, 149, 151, 152, 246, 295, 312, 359, 375, 377, 392, 398, 424, 473, 516, 527, 560, 561]}, "(0, 0, ζ)": {"ζ = 0": [0, 0, 0, 27, 27, 65, 65, 86, 86, 163, 167, 243, 324, 324, 337, 337, 339, 339, 391, 391, 593, 603, 651, 652], "ζ = 1/8*": [4, 4, 22, 26, 26, 66, 66, 85, 85, 148, 182, 242, 324, 324, 335, 335, 340, 340, 391, 391, 593, 603, 651, 653], "ζ = 1/4*": [8, 8, 24, 24, 45, 69, 69, 83, 83, 129, 196, 239, 325, 325, 333, 333, 342, 342, 391, 391, 592, 604, 650, 653], "ζ = 3/8*": [12, 12, 20, 20, 66, 73, 73, 80, 80, 109, 207, 234, 326, 326, 330, 330, 343, 343, 391, 391, 592, 604, 649, 654], "ζ = 1/2": [16, 16, 17, 17, 76, 76, 77, 77, 86, 90, 213, 231, 327, 327, 329, 329, 344, 344, 391, 391, 592, 605, 649, 654]}}, "density_of_states": {"bin_width_cm-1": 40, "percent_of_modes": [1, 19, 7, 9, 5, 5, 2, 5, 7, 16, 2, 5, 5, 6, 5, 1, 0]}, "mean_frequency_cm-1": 281, "mean_frequency_by_element_cm-1": {"Ag": 102, "Y": 195, "In": 162, "O": 421}, "debye_temperature_of_the_mean_frequency_K": 539, "widest_gap_cm-1": 10, "branch_groups": [{"branches": 20, "range_cm-1": [0, 496], "kinetic_energy_percent": {"O": 41, "Ag": 29, "In": 15, "Y": 15}}, {"branches": 4, "range_cm-1": [506, 654], "kinetic_energy_percent": {"O": 95}}], "zero_point_energy_meV_per_atom": 52.2, "vibrational_free_energy_meV_per_atom": {"50 K": 52, "100 K": 48, "200 K": 33, "298 K": 9, "600 K": -102, "1000 K": -307}, "vibrational_entropy_J_per_K_mol_atoms": {"50 K": 4.0, "100 K": 9.7, "200 K": 19.4, "298 K": 27.0, "600 K": 42.7, "1000 K": 55.0}, "isochoric_heat_capacity_J_per_K_mol_atoms": {"50 K": 6.0, "100 K": 10.7, "200 K": 17.4, "298 K": 20.7, "600 K": 23.7, "1000 K": 24.5}, "isochoric_specific_heat_at_298_K_J_per_g_K": 0.342, "mean_on_site_force_constant_N_per_m": {"Ag": 127, "Y": 260, "In": 224, "O": 180}, "rms_displacement_along_one_axis_at_298_K_Å": {"Ag": 0.131, "Y": 0.088, "In": 0.078, "O": 0.087}, "rms_displacement_along_one_axis_at_0_K_Å": {"Ag": 0.048, "Y": 0.038, "In": 0.034, "O": 0.055}, "rms_displacement_by_axis_at_298_K_Å": {"Ag": {"c": 0.077, "perpendicular to c": 0.15}, "Y": {"c": 0.12, "perpendicular to c": 0.066}, "In": {"c": 0.087, "perpendicular to c": 0.073}, "O": {"c": 0.082, "perpendicular to c": 0.09}}}, "structure": {"cell": {"a": 3.399, "c": 12.514}, "sites": [["Ag", "2d", "1/3", "2/3", 0.2523], ["Y", "1a", 0, 0, 0], ["In", "1b", 0, 0, 0.5], ["O", "2d", "1/3", "2/3", 0.0874], ["O", "2d", "1/3", "2/3", 0.4185]], "relaxed_in": "r²SCAN", "starting_structure": "a calculated one from the Open Quantum Materials Database"}, "ground_state": {"method": "r²SCAN", "program": "dft", "energy_above_hull_meV_per_atom": 20, "magnetic_order": "none"}, "notes_on_the_results": {"notes": ["The zone's boundary is listed only where a wave doubles the cell. The softest mode there has 55% of its kinetic energy on In, 29% on Ag and 15% on O, and moves the atoms mostly perpendicular to c."]}, "run_times": {"this_property": ["r²SCAN single point, 11 runs (8 atoms, 288 k-points): 11 to 36 s each on 4 vCPUs (AMD EPYC), summing to 5.6 min.", "r²SCAN single point, 51 runs: from 11 s (16 atoms, 144 k-points) to 53 s (32 atoms, 72 k-points) on 16 vCPUs, summing to 26 min.", "r²SCAN DFPT permittivity and Born charges with their ground state (8 atoms, 144 k-points, further k-points of its own for the field's response): 15 s on 16 vCPUs (AMD EPYC).", "phonopy, phonon spectrum and thermal properties from given force constants (8 atoms): 3 s on 4 vCPUs (AMD EPYC).", "phonopy, phonon density of states from given force constants (8 atoms): 2 s on 4 vCPUs (AMD EPYC).", "phonopy, phonon dispersion from given force constants (8 atoms): 2 s on 4 vCPUs (AMD EPYC).", "Together these used 7.5 vCPU-hours."]}}